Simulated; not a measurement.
{"formula": "CaFeSi2", "space_group": "P2_1/m", "property": "magnetic ordering temperature, exchange couplings and magnons", "method": {"name": "r²SCAN linear response, with a classical Monte Carlo", "program": "The DFT code and UppASD 6.0.2"}, "notes": ["The spins are turned slightly, with all the electrons free to relax, and the energy is mapped on E = −Σ J e·e over pairs of unit vectors, so a positive J favours parallel spins.", "The Curie–Weiss temperature is much rougher than an ordering temperature, and can have the wrong sign where couplings compete.", "A coupling's neighbours are the number of such pairs that an atom of its first site has, on average.", "The remaining notes are on the crystal's structure and ground state.", "r²SCAN puts the magnetic metals Cr, Fe and Co too low in energy beside many of their compounds, so one that has been made can seem unstable, most of all where that element is among its competing phases.", "r²SCAN can give a metal moments that are too large, or that the real one lacks, and can choose the wrong order."], "caution": "Some of these results are doubtful; see the notes after them.", "structure": {"cell": {"a": 4.464, "b": 3.803, "c": 8.22, "beta": 100.35}, "sites": [["Ca", "2e", 0.0717, 0.25, 0.1959], ["Fe", "2e", 0.3856, 0.25, 0.6135], ["Si", "2e", 0.4692, 0.25, 0.9096], ["Si", "2e", 0.8446, 0.25, 0.5243]], "relaxed_in": "r²SCAN", "starting_structure": "a calculated one from the Alexandria database"}, "values": {"neel_temperature_K": null, "mean_field_temperature_K": 537, "curie_weiss_temperature_K": -370, "model_keeps_the_order": true, "magnon_bandwidth_meV": 241, "fastest_magnon_speed_km_per_s": 57, "mean_spins_with_what_they_induce_μB": {"Fe": 1.69}, "chief_couplings": [{"pair": "Fe–Fe", "distance_Å": 2.97, "neighbours": 2, "spins": "parallel", "J_meV": -15.6}, {"pair": "Fe–Fe", "distance_Å": 3.8, "neighbours": 2, "spins": "parallel", "J_meV": 27.5}, {"pair": "Fe–Fe", "distance_Å": 4.08, "neighbours": 2, "spins": "opposed", "J_meV": -34.8}, {"pair": "Fe–Fe", "distance_Å": 4.46, "neighbours": 2, "spins": "opposed", "J_meV": -26.5}, {"pair": "Fe–Fe", "distance_Å": 5.86, "neighbours": 4, "spins": "opposed", "J_meV": 2.6}, {"pair": "Fe–Fe", "distance_Å": 6.14, "neighbours": 2, "spins": "parallel", "J_meV": 6.3}, {"pair": "Fe–Fe", "distance_Å": 6.53, "neighbours": 2, "spins": "opposed", "J_meV": -6.2}, {"pair": "Fe–Fe", "distance_Å": 8.02, "neighbours": 2, "spins": "parallel", "J_meV": -6.3}]}, "ground_state": {"method": "r²SCAN", "program": "dft", "energy_above_hull_meV_per_atom": 41, "magnetic_order": "antiferromagnetic"}, "notes_on_the_results": {"notes": ["In this calculation it is a metal.", "All of one atom's couplings add up to: Fe +139 meV. In such a sum each counts as positive where it favours this order. The model fades them out between 12 and 24 Å, and each sum is of the faded ones, though the chief couplings are given whole. In the model, parallel spins lie 117 meV per spin above this order, with the structure held.", "Cooled in UppASD, the model ends in a spiral or canted state, 0.09 meV per spin below this order. That gain is only 0.1% of the cooled state's energy. In that state the Fe–Fe pairs at 3.80 Å that are parallel in this order have a mean cosine of +0.94, and the Fe–Fe pairs at 10.17 Å that are opposed in this order have a mean cosine of −0.64. That is so near to this order that it counts as the same.", "In a classical Monte Carlo (UppASD) it orders at 246 K, against 537 K in mean field. In two directions or three the order has next to no stiffness against a slow twist, since its couplings are weak there, or cancel. The Monte Carlo's figure then rests on what little holds the order together, and on the shape of the sample that was simulated, so it isn't given as a value. Whether and where the real crystal orders would also depend on quantum fluctuations and on the anisotropy, which is left out.", "The magnons are from linear spin-wave theory without anisotropy. The long waves' speed in the slowest direction couldn't be settled. The higher magnons would be broadened by the electrons' spin flips.", "The response is on a k-mesh of 390 points, with a smearing of 0.1 eV.", "A metal's distant couplings converge slowly. In our test on 142 metals of up to 16 atoms, by the force theorem, a k-mesh 1.5 times as fine, with the couplings faded out by 36 Å, changed the mean-field temperature by a median 1%. It changed those stiffnesses and magnon speeds that we would give as values by a median 3%, and one in ten by over 14%, and it reversed the order's stability against small turns in 9 of the metals."]}, "run_times": {"this_property": ["r²SCAN single point (16 atoms, 60 k-points, spin-polarised, light settings): 13 s on 4 vCPUs (AMD EPYC).", "r²SCAN single point with exchange couplings (16 atoms, 390 k-points, spin-polarised): 5.7 min on 16 vCPUs (Intel Xeon).", "UppASD, classical Heisenberg Monte Carlo temperature scan with the model's ground state and spin waves (4 spins and 1,692 couplings per cell, supercells of some thousands of spins): 7.9 min on 2 vCPUs (AMD EPYC).", "Together these used 1.8 vCPU-hours."]}}